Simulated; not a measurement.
{"film": "amorphous Na₂Si₂O₅", "guest": "Nb", "method": "Plane-wave PAW DFT in our DFT code, at Γ, in fixed periodic cells with one added atom of the guest. Many starts were proposed by a learned potential, and r²SCAN found every structure here, with a cutoff of 330 eV, coarse grids and a held total spin. Energies are single points at those structures, with a free spin and the program's search for lower electronic states, in r²SCAN, r²SCAN+rVV10 and PBEsol at 570 eV, and in HSE06 and DD-PBE0 at 510 eV. (The cutoffs are smooth, and the program's warnings quote their upper ends, 10% higher.) Another method may prefer another site, spin or path than r²SCAN's. DD-PBE0 is PBE0 with 1/ε∞ of exact exchange, here 0.44. A full shell with a wide gap was tested for a magnetic state only in r²SCAN. There is no spin–orbit coupling, and no thermal or zero-point term. A cell's highest filled and lowest empty Kohn–Sham levels are given where they lie at the guest, shifted for its images, which can put them outside the gap.", "cells": "The film is modelled by 6 periodic cells, with no surface, which were chosen from 8 for a low energy, a wide gap and few dangling bonds. First the learned potential PET-MAD-S 1.6 quenched them from the melt at a median rate of about 70 K/ps, with springs to keep hot anions from pairing. r²SCAN, in an earlier build of our DFT code, then aged each by keeping whichever of over 100 local disturbances lowered it, and r²SCAN+rVV10 relaxed it to zero stress. This record uses 2 of them.", "check_against_measurements": "We found no measured energy of solution or charge level to check these against. Ten ions' bonds in silica, two silicate glasses and As₂Se₃ were a mean of 3.7% from those in X-ray absorption, and mostly too long, which missed our mark of 3%. The measured ions have compensating charges nearby, which these lack, and six are in a glass of another composition.", "known_errors": "Cells scatter by a median 0.14 eV, and in 10 trials another seed's first search moved the stablest energy by a mean of 0.15 eV (each about 6% of a typical one), and at worst by 0.65 eV. In cells four times as large, 9 energies at charge +1 moved by a mean of 0.02 eV (about 1%), 16 at +2 by 0.10 eV (2%), and 10 at higher charges by 0.25 eV (5%), and at worst by 0.53 eV. About a tenth of charged sites have a potential that is centred away from the guest, and can be further off. VASP's r²SCAN, at the same structures, differed from 21 energies of solution by a mean of 0.04 eV (1.5%). A search twice as hard found a site over 0.1 eV lower for 16 of 81 charges, and ended that much higher for 3. Real films have rarer and deeper sites, and other defects, than a few small cells do, and their density may differ.", "film_alone": {"atoms_in_a_cell": {"Na": 24, "O": 60, "Si": 24}, "density_g_per_cm3": 2.49, "r²SCAN_permittivity_at_Γ_as_a_median_of_three_cells": {"static": 5.92, "optical": 2.27}, "gap_at_Γ_eV": {"r²SCAN": 4.28, "r²SCAN+rVV10": 4.16, "PBEsol": 3.69, "HSE06": 5.36, "DD-PBE0": 8.0}}, "definitions": "An energy of solution is that of moving one atom from its own crystal (bcc Nb, relaxed in each semilocal method on a dense mesh), or from the vacuum, to the lowest site found in a cell. Any electrons go to or from the middle of that method's gap. A real contact sets another Fermi level, and each eV higher adds the charge × 1 eV, so a negative energy needn't mean that the metal dissolves. A charge is the whole cell's, and needn't be the guest's oxidation state. Its images are corrected by Kumagai and Oba's scheme. Charges from 0 to +3 were tried. A learned potential relaxed over 100 starts in a cell, in its voids and its bonds, and at each charge r²SCAN relaxed the lowest few and some others. In cell 1 r²SCAN also started from low sites found there for Ru, Ir and Ta. In cell 2 r²SCAN also started from low sites found there for W, Zn and Co. The guest replaces no atom, so a slow reaction with the film could end lower. A charge has values only if r²SCAN leaves no loose electron, hole or spin in the film in at least half of the cells, though the film's own bonds may take up or give a pair of electrons. A level under 0 or over the gap lies in a band. Two of the film's atoms count as bonded up to 0.33 Å over their covalent radii's sum, unless both are Si, Ge, B or P and they share two or more N, O or C neighbours. A bond is listed as broken or made only if their distance also changes by over 0.5 Å, and a metal's contacts with metals, Si or Ge aren't listed.", "stablest_charge_at_mid-gap": {"r²SCAN": "+2", "r²SCAN+rVV10": "+2", "PBEsol": "+2", "HSE06": "+3", "DD-PBE0": "+3"}, "its_mean_energy_of_solution_eV": {"from_its_crystal": {"r²SCAN": 0.1, "r²SCAN+rVV10": -0.07, "PBEsol": 0.44}, "from_the_free_atom": {"r²SCAN": -6.32, "r²SCAN+rVV10": -6.83, "PBEsol": -7.26, "HSE06": -6.89, "DD-PBE0": -7.63}}, "references'_moments_μB": {"the_free_atom": 5.0}, "mean_charge_levels_over_the_valence_edge_eV": {"r²SCAN": {"+3/+2": 2.06, "+2/+1": 2.66, "+1/0": 3.38}, "r²SCAN+rVV10": {"+3/+2": 2.04, "+2/+1": 2.64, "+1/0": 3.36}, "PBEsol": {"+3/+2": 1.84, "+2/+1": 2.31, "+1/0": 3.24}, "HSE06": {"+3/+2": 3.0, "+2/+1": 3.57, "+1/0": 4.21}, "DD-PBE0": {"+3/+2": 4.68, "+2/+1": 5.35, "+1/0": 5.79}}, "methods_agree_on": {"the_stablest_charge": false, "the_sign_from_its_crystal": false, "the_sign_from_the_free_atom": true}, "by_charge": {"0": {"mean_from_its_crystal_eV": {"r²SCAN": 1.86, "r²SCAN+rVV10": 1.77, "PBEsol": 2.3}, "mean_from_the_free_atom_eV": {"r²SCAN": -4.56, "r²SCAN+rVV10": -5.0, "PBEsol": -5.4, "HSE06": -4.15, "DD-PBE0": -3.8}, "r²SCAN_lowest_sites": {"cell 1": {"from_its_crystal_eV": 1.35, "film's_bonds_changed": {"broken": {"Na–O": 19, "Si–O": 4}, "made": {"Na–O": 23, "Si–O": 2}}, "neighbours_Å": "O 2.05, O 2.09, O 2.12, O 2.13, Si 2.56, Si 2.79", "guest's_Bader_charge_e": 1.91, "cell's_moment_μB": 1.0, "guest's_Hirshfeld_moment_μB": 0.76, "highest_filled_level": {"over_the_film's_valence_edge_eV": 3.04, "share_on_the_guest": 0.63}, "lowest_empty_level": {"over_the_film's_valence_edge_eV": 4.23, "share_on_the_guest": 0.61}, "atoms_within_3.6_Å_of_the_guest_xyz": "O -1.42 -1.48 -0.10; O 0.82 1.92 -0.02; O -1.32 1.07 -1.26; O 0.46 -0.53 2.01; Si 0.82 -1.54 -1.87; Si 2.77 0.10 -0.32; O -2.41 0.64 1.57; Na 0.91 1.47 -2.42; O 1.54 -2.73 -0.89; Si 0.69 3.01 1.15; Si -2.79 -1.53 -0.93; Na 0.52 -2.96 1.52; O -0.91 2.83 1.73; Si -2.21 0.77 -2.59; Si -0.04 -0.33 3.54"}, "cell 2": {"from_its_crystal_eV": 2.37, "film's_bonds_changed": {"broken": {"Na–O": 23, "Si–O": 2}, "made": {"Na–O": 21, "Si–O": 1}}, "neighbours_Å": "O 2.18, O 2.19, O 2.26, O 2.59, Si 2.61, O 2.69", "guest's_Bader_charge_e": 1.44, "cell's_moment_μB": 3.0, "guest's_Hirshfeld_moment_μB": 2.27, "highest_filled_level": {"over_the_film's_valence_edge_eV": 3.66, "share_on_the_guest": 0.73}, "atoms_within_3.6_Å_of_the_guest_xyz": "O -1.75 -0.83 -1.01; O 1.92 0.14 1.04; O -1.07 -0.79 1.83; O 1.80 0.50 -1.80; Si -0.55 2.40 0.88; O 0.68 -2.60 -0.17; Na 2.30 2.04 -0.10; Na 2.77 -1.22 -0.60; Na -1.94 -2.53 0.53; Si -2.65 0.14 -1.88; Na -2.98 0.36 1.30; Si 2.10 0.17 2.60; Si -0.48 -1.22 3.24"}}}, "+1": {"mean_from_its_crystal_eV": {"r²SCAN": 0.62, "r²SCAN+rVV10": 0.48, "PBEsol": 0.91}, "mean_from_the_free_atom_eV": {"r²SCAN": -5.8, "r²SCAN+rVV10": -6.28, "PBEsol": -6.79, "HSE06": -5.68, "DD-PBE0": -5.59}, "r²SCAN_lowest_sites": {"cell 1": {"from_its_crystal_eV": 0.57, "charge_correction_in_that_eV": 0.22, "film's_bonds_changed": {"broken": {"Na–O": 20, "Si–O": 4}, "made": {"Na–O": 24, "Si–O": 2}}, "neighbours_Å": "O 2.00, O 2.02, O 2.02, O 2.02, Si 2.59, Si 2.81", "guest's_Bader_charge_e": 2.18, "cell's_moment_μB": 0, "highest_filled_level": {"over_the_film's_valence_edge_eV": 0.96, "share_on_the_guest": 0.3}, "lowest_empty_level": {"over_the_film's_valence_edge_eV": 2.93, "share_on_the_guest": 0.62}, "atoms_within_3.6_Å_of_the_guest_xyz": "O 0.74 1.86 0.04; O -1.38 -1.46 -0.08; O 0.35 -0.53 1.91; O -1.25 1.01 -1.24; Si 0.77 -1.56 -1.92; Si 2.79 0.13 -0.29; O -2.45 0.68 1.57; Na 0.94 1.48 -2.53; O 1.52 -2.65 -0.89; Si 0.66 3.00 1.19; Si -2.77 -1.55 -0.90; Si -2.21 0.74 -2.55; O -0.94 2.85 1.75; Si -0.05 -0.33 3.50; Na 0.53 -3.08 1.62; O 1.49 -0.82 -3.14"}, "cell 2": {"from_its_crystal_eV": 0.68, "charge_correction_in_that_eV": 0.2, "film's_bonds_changed": {"broken": {"Na–O": 28, "Si–O": 2}, "made": {"Na–O": 30, "Si–O": 1}}, "neighbours_Å": "O 2.00, O 2.11, O 2.14, O 2.30, O 2.67, Si 2.67", "guest's_Bader_charge_e": 1.89, "cell's_moment_μB": 2.0, "guest's_Hirshfeld_moment_μB": 1.53, "highest_filled_level": {"over_the_film's_valence_edge_eV": 2.38, "share_on_the_guest": 0.66}, "lowest_empty_level": {"over_the_film's_valence_edge_eV": 3.69, "share_on_the_guest": 0.69}, "atoms_within_3.6_Å_of_the_guest_xyz": "O -1.36 -0.58 -1.34; O 1.80 0.19 1.08; O -0.93 -0.78 1.76; O 1.51 0.57 -1.63; O 0.69 -2.57 -0.22; Si -0.65 2.42 0.93; Na 2.63 -1.26 -0.78; Na 2.30 2.15 -0.03; Na -2.87 0.43 1.29; Si -2.59 0.21 -1.99; Si 2.10 0.20 2.64; Si -0.45 -1.21 3.23"}}}, "+2": {"mean_from_its_crystal_eV": {"r²SCAN": 0.1, "r²SCAN+rVV10": -0.07, "PBEsol": 0.44}, "mean_from_the_free_atom_eV": {"r²SCAN": -6.32, "r²SCAN+rVV10": -6.83, "PBEsol": -7.26, "HSE06": -6.57, "DD-PBE0": -6.94}, "r²SCAN_lowest_sites": {"cell 1": {"from_its_crystal_eV": -0.32, "charge_correction_in_that_eV": 0.91, "film's_bonds_changed": {"broken": {"Na–O": 14, "Si–O": 2}, "made": {"Na–O": 16, "Si–O": 1}}, "neighbours_Å": "O 1.78, O 2.05, O 2.13, O 2.20, Si 2.68", "guest's_Bader_charge_e": 2.16, "cell's_moment_μB": 1.0, "guest's_Hirshfeld_moment_μB": 0.79, "highest_filled_level": {"over_the_film's_valence_edge_eV": 1.73, "share_on_the_guest": 0.67}, "atoms_within_3.6_Å_of_the_guest_xyz": "O 0.24 0.88 -1.52; O 1.88 -0.08 0.82; O -0.38 1.09 1.79; O -2.09 -0.26 -0.65; Si 0.79 -2.50 -0.58; O -1.83 -1.98 1.33; Si -2.83 -1.40 0.18; Na 2.64 1.70 -0.61; Na -2.20 2.13 -0.99; Si 3.02 -1.11 0.19; O 2.29 -2.66 0.10; Si 0.36 1.99 2.88; Na 2.06 0.11 -2.87"}, "cell 2": {"from_its_crystal_eV": 0.52, "charge_correction_in_that_eV": 0.98, "film's_bonds_changed": {"broken": {"Na–O": 28, "Si–O": 2}, "made": {"Na–O": 29, "Si–O": 1}}, "neighbours_Å": "O 1.89, O 1.99, O 2.09, O 2.26, O 2.39, Si 2.83", "guest's_Bader_charge_e": 2.32, "cell's_moment_μB": 1.0, "guest's_Hirshfeld_moment_μB": 0.83, "highest_filled_level": {"over_the_film's_valence_edge_eV": 0.68, "share_on_the_guest": 0.69}, "lowest_empty_level": {"over_the_film's_valence_edge_eV": 2.19, "share_on_the_guest": 0.66}, "atoms_within_3.6_Å_of_the_guest_xyz": "O -1.37 -0.19 -1.28; O 1.61 0.34 1.12; O -0.95 -0.65 1.74; O 1.45 0.67 -1.60; O 0.58 -2.30 -0.28; Si -0.71 2.57 0.95; Na 2.64 -1.19 -0.97; Na 2.25 2.28 -0.02; Na -2.94 0.59 1.32; Si 2.01 0.34 2.69; Si -2.68 0.44 -2.01; Si -0.52 -1.08 3.24"}}}, "+3": {"mean_from_its_crystal_eV": {"r²SCAN": 0.18, "r²SCAN+rVV10": -0.03, "PBEsol": 0.45}, "mean_from_the_free_atom_eV": {"r²SCAN": -6.24, "r²SCAN+rVV10": -6.79, "PBEsol": -7.25, "HSE06": -6.89, "DD-PBE0": -7.63}, "r²SCAN_lowest_sites": {"cell 1": {"from_its_crystal_eV": 0.13, "charge_correction_in_that_eV": 2.21, "film's_bonds_changed": {"broken": {"Na–O": 16, "Si–O": 2}, "made": {"Na–O": 17, "Si–O": 1}}, "neighbours_Å": "O 1.75, O 1.95, O 2.01, O 2.02, Si 2.79", "guest's_Bader_charge_e": 2.53, "cell's_moment_μB": 0, "highest_filled_level": {"over_the_film's_valence_edge_eV": -1.36, "share_on_the_guest": 0.21}, "lowest_empty_level": {"over_the_film's_valence_edge_eV": 1.73, "share_on_the_guest": 0.65}, "atoms_within_3.6_Å_of_the_guest_xyz": "O 0.33 0.93 -1.45; O 1.83 -0.23 0.65; O -0.37 1.04 1.68; O -1.88 -0.42 -0.61; Si 0.79 -2.59 -0.66; O -1.82 -2.12 1.34; Si -2.77 -1.55 0.15; Na 2.69 1.64 -0.77; Si 3.05 -1.22 0.05; Na -2.23 2.15 -1.15; Si 0.36 1.95 2.80; O 2.30 -2.74 -0.03"}, "cell 2": {"from_its_crystal_eV": 0.23, "charge_correction_in_that_eV": 2.15, "film's_bonds_changed": {"broken": {"Na–O": 33, "Si–O": 1}, "made": {"Na–O": 31, "Si–O": 1}}, "neighbours_Å": "O 2.03, O 2.05, O 2.07, O 2.18, O 2.19", "guest's_Bader_charge_e": 2.03, "cell's_moment_μB": 2.0, "guest's_Hirshfeld_moment_μB": 1.53, "highest_filled_level": {"over_the_film's_valence_edge_eV": 1.02, "share_on_the_guest": 0.67}, "lowest_empty_level": {"over_the_film's_valence_edge_eV": 2.37, "share_on_the_guest": 0.67}, "atoms_within_3.6_Å_of_the_guest_xyz": "O 1.34 -0.74 1.33; O 0.57 1.84 0.70; O -1.90 0.53 -0.64; O -0.27 -1.94 -0.94; O 0.44 0.15 -2.14; Si 0.08 -1.41 -2.43; Si 1.61 2.83 -0.04; Na -0.86 1.98 -2.55; Na -1.50 -2.95 0.65; Si 1.31 -1.56 2.70; Na 3.41 0.35 0.65; Na -2.57 0.51 2.31; O 1.15 2.99 -1.63"}}}}, "doubts": ["The cells are too small for a higher charge, which may be stabler.", "Some of these results are doubtful; see the notes after them."], "notes_on_the_results": {"doubts": ["At charge 0, the cells' sites rank quite differently in PBEsol than in r²SCAN, so the mean there is probably too high, and its levels unsure.", "At charge +1, the cells' sites rank quite differently in PBEsol and DD-PBE0 than in r²SCAN, so the mean there is probably too high, and its levels unsure.", "At charge +3, the cells' sites rank quite differently in DD-PBE0 than in r²SCAN, so the mean there is probably too high, and its levels unsure."]}, "run_times": ["the guest's starting places, by geometry alone, 2 runs: 9 s each on 4 vCPUs (AMD EPYC 9755).", "relaxations with a learned potential, and not DFT, 16 runs (109 atoms): 4 to 44 s each on one shared H100.", "relaxations at each charge, in r²SCAN at the searches' cutoff, in our DFT code, 2 runs (109 atoms): 172 to 249 s each on one H100.", "relaxations at each charge, in r²SCAN at the searches' cutoff, in our DFT code, 10 runs (109 atoms): 583 to 2,437 s each on 4 vCPUs (AMD EPYC, AMD EPYC 9755, AMD EPYC 9845).", "relaxations of the film with the guest taken out, in r²SCAN at the searches' cutoff, in our DFT code, 5 runs (108 atoms): 346 to 1,934 s each on 4 vCPUs (AMD EPYC 9755).", "single points in r²SCAN, with the search for lower states, in our DFT code, 5 runs (108 atoms): 120 to 252 s each on 8 vCPUs (AMD EPYC 9755).", "single points in r²SCAN, then r²SCAN+rVV10, then PBEsol, with the search for lower states, in our DFT code, 10 runs (108 to 109 atoms): 43 to 480 s each on 8 vCPUs (AMD EPYC, AMD EPYC 9755).", "single points in HSE06, then DD-PBE0, with the search for lower states, in our DFT code, 2 runs (108 atoms): 13 to 14 s each on one H200.", "single points in HSE06, then DD-PBE0, with the search for lower states, in our DFT code, 8 runs (109 atoms): 31 to 45 s each on one H100.", "the free atom in r²SCAN, in our DFT code (1 atoms): 62 s on 8 vCPUs (AMD EPYC).", "the free atom in r²SCAN+rVV10, in our DFT code (1 atoms): 88 s on 8 vCPUs (AMD EPYC).", "the free atom in PBEsol, in our DFT code (1 atoms): 135 s on 8 vCPUs (AMD EPYC).", "the free atom in HSE06, in our DFT code (1 atoms): 79 s on 8 vCPUs (AMD EPYC).", "the free atom in DD-PBE0, in our DFT code (1 atoms): 175 s on 8 vCPUs (AMD EPYC 9755).", "the guest's own crystal, relaxed in r²SCAN, in our DFT code (1 atoms): 11 s on 8 vCPUs (AMD EPYC).", "the guest's own crystal, relaxed in r²SCAN+rVV10, in our DFT code (1 atoms): 13 s on 8 vCPUs (AMD EPYC).", "the guest's own crystal, relaxed in PBEsol, in our DFT code (1 atoms): 10 s on 8 vCPUs (AMD EPYC)."]}